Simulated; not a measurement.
{"formula": "MgInSb", "space_group": "Pnma", "property": "infrared spectrum", "method": {"name": "r²SCAN+rVV10, from the harmonic vibrations at Γ and the Born charges, with the response to a field in r²SCAN", "program": "dft", "known_error": "In our tests of r²SCAN on 200 measured infrared and Raman lines of 41 crystals, half of the frequencies were within 1.6% and nine in ten within 7%, soft ones worst, but no intensity was compared with a measurement."}, "notes": ["By symmetry, the optical modes are 6Ag + 3B1g + 6B2g + 3B3g, seen in Raman spectra alone; 5B1u + 2B2u + 5B3u, seen in infrared spectra alone; and 3Au, seen in neither.", "Only a few kinds of bond are examined in naming a mode's motion, so it may also stretch others.", "The lines are at their harmonic, transverse frequencies. Stability away from Γ wasn't calculated. Intensities are areas, averaged over directions and for a mole of the formula as it's written. A relative one has the largest as 100, and is null where symmetry forbids the line. Brackets give the direction of the field that is absorbed. Only the main shares of the kinetic energy are given.", "The values leave out spin–orbit coupling."], "caution": "Some of these results are doubtful; see the notes after them.", "structure": {"cell": {"a": 9.258, "b": 4.748, "c": 7.586}, "sites": [["Mg", "4c", 0.1295, 0.25, 0.0726], ["In", "4c", 0.0554, 0.25, 0.6145], ["Sb", "4c", 0.3204, 0.25, 0.3654]], "relaxed_in": "r²SCAN+rVV10", "starting_structure": "a calculated one from the Alexandria database"}, "values": {"infrared_active_lines": 12, "strongest_line_cm-1": null}, "ground_state": {"method": "r²SCAN+rVV10", "program": "dft", "energy_above_hull_meV_per_atom": 65, "magnetic_order": "none"}, "notes_on_the_results": {"notes": ["In r²SCAN+rVV10 the gap is only 0.29 eV, under the 0.3 eV that we ask of an infrared spectrum. So the spectrum's numbers are only as calculated, and none but the number of lines counts as a value.", "The Born charges, as means over directions and each element's atoms, are 2.41 for Mg, 2.46 for In and −4.87 for Sb. A line's dipole needn't follow from the mean Born charges, since their principal values run from 1.81 to 2.86 for Mg, from 1.81 to 3.32 for In and from −5.88 to −3.50 for Sb.", "The remaining notes are on the crystal's structure and ground state.", "In r²SCAN+rVV10, a gap as narrow as this crystal's is often half the real one, or less."]}, "run_times": {"this_property": ["r²SCAN+rVV10 finite-difference Γ-point phonons with their ground state (12 atoms, 120 k-points): 1.9 min on 16 vCPUs (Intel Xeon).", "r²SCAN DFPT permittivity and Born charges with their ground state (12 atoms, 120 k-points, further k-points of its own for the field's response): 2.0 min on 16 vCPUs (AMD EPYC).", "Together these used 63 vCPU-minutes."]}}